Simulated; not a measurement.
{"formula": "EuMgPb", "space_group": "Pnma", "property": "magnetic moments under pressure", "method": {"name": "r²SCAN, from cells of slightly less and more volume with the shape and atoms relaxed, at 0 K", "program": "dft", "known_error": "In our tests of r²SCAN on three strongly magnetic metals, the net moment's fall with pressure was within 12% of the measured one in two of them, but three times too small in YFe₂, and in 29 crystals whose d ln m/d ln V was 1 or more, another meta-GGA found no magnetic order in half, and typically differed by a factor of two in the rest."}, "notes": ["The values leave out spin–orbit coupling.", "The remaining notes are on the crystal's structure and ground state.", "r²SCAN puts Eu's filled 4f levels too high, which narrows the gap of a compound of divalent Eu or closes it, and its volume can be 5% too small.", "r²SCAN can choose the wrong magnetic order in a metal."], "caution": "The crystal's structure or ground state is in some doubt; see the notes after the results.", "values": {"log_moment_slope_with_log_volume": 0.0, "hydrostatic_bulk_modulus_GPa": 37.5}, "structure": {"cell": {"a": 8.039, "b": 4.851, "c": 8.963}, "sites": [["Eu", "4c", 0.0143, 0.25, 0.191], ["Mg", "4c", 0.1485, 0.25, 0.5661], ["Pb", "4c", 0.2697, 0.25, 0.8914]], "relaxed_in": "r²SCAN", "starting_structure": "a calculated one from the Materials Project"}, "ground_state": {"method": "r²SCAN", "program": "dft", "energy_above_hull_meV_per_atom": 0, "magnetic_order": "ferromagnetic", "kind_of_order_is_decided_in_this_method": false}, "notes_on_the_results": {"notes": ["With 2% less and more volume (steps of 0.02 in ln V), and the shape and atoms relaxed, in the same magnetic order, the pressure changes by +0.78 and −0.72 GPa, which is a bulk modulus of 37.5 GPa. Each 1% of volume changes a by 0.37%, b by 0.19% and c by 0.44%.", "The integral of the spin density's size, which is 2.44 μB per atom, changes by +0.01% when squeezed and by 0.00% when stretched, so d ln m/d ln V is 0.00. The net moment changes by +0.002 and −0.002 μB per formula unit.", "The remaining notes are on the crystal's structure and ground state.", "The magnetic order is undecided, since the lowest states are too close to rank with confidence.", "Spin–orbit coupling takes the ground state's density of states at the Fermi level from 0.28 to 0.65 per eV per atom. So large a change may come from a sharp peak, and is then unreliable."]}, "run_times": {"this_property": ["r²SCAN relaxation in a fixed cell, 6 runs (12 atoms, 240 k-points, spin-polarised): from 30 s (1 step) to 57 s (3 steps) on 16 vCPUs (AMD EPYC), summing to 4.9 min."]}}